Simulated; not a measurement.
{"formula": "CsOs2O6", "space_group": "Fd-3m", "property": "relaxed structure and ground state", "method": {"name": "RPBE", "program": "dft", "in_general": "The crystal is relaxed with density functional theory in a plane-wave PAW code, using RPBE, a GGA functional, with spin. DFT starts from a learned potential's guess (PET-MAD or PET-OMat) where that lies near the starting structure, and from the starting structure too where the guess goes far. A few collinear magnetic orders are tried wherever a moment survives, and the relaxation keeps the starting symmetry unless such an order lowers it. All this is at 0 K, for perfectly ordered crystals, without zero-point energy, spin–orbit coupling, a Hubbard U or long-range dispersion forces."}, "values": {"volume_Å3_per_atom": 15.29, "density_g_per_cm3": 7.35, "formation_energy_eV_per_atom": -1.083, "band_gap_eV": 0.0, "magnetic_order": "none"}, "structure": {"origin_choice": 2, "cell": {"a": 10.325}, "sites": [["Cs", "8a", 0.125, 0.125, 0.125], ["Os", "16d", 0.5, 0.5, 0.5], ["O", "48f", 0.4372, 0.125, 0.125]], "relaxed_in": "RPBE", "starting_structure": "a calculated one from the Materials Project", "before_relaxation": {"space_group": "Fd-3m", "origin_choice": 2, "cell": {"a": 10.191}, "sites": [["Cs", "8a", 0.125, 0.125, 0.125], ["Os", "16d", 0.5, 0.5, 0.5], ["O", "48f", 0.436, 0.125, 0.125]]}}, "notes_on_the_results": {"notes": ["Relaxed CsOs₂O₆: space group Fd-3m, 18 atoms in the primitive cell, 15.29 Å³ per atom, 7.35 g/cm³", "Neighbours: Cs has 18 O (6 at 3.22 and 12 at 3.71 Å). Os has 6 O at 1.94 Å [OsO₆ octahedron]. O has 2 Os at 1.94 Å (141° apart) and 3 Cs (1 at 3.22 and 2 at 3.71 Å). The shortest Os–Os distance is 3.65 Å.", "Formation energy: −1.083 eV per atom, from bcc Cs (space group Im-3m), hcp Os (space group P6_3/mmc) and O₂ molecules.", "Magnetism: no moments. No lower state came from starting with parallel or opposed spins.", "Band gap (RPBE): none, so it is a metal. The density of states at the Fermi level, averaged over about 0.1 eV, is 0.32 per eV per atom."]}, "run_times": {"this_calculation": ["RPBE single point, 9 runs: from 10 s (18 atoms, 4×4×4 k-mesh, spin-polarised, light settings) to 32 s (36 atoms, 32 k-points, spin-polarised, light settings) on 4 vCPUs, summing to 2.7 min.", "RPBE relaxation (18 atoms, 6×6×6 k-mesh, 5 steps): 32 s on 4 vCPUs (Intel Xeon).", "RPBE single point with band energies (18 atoms, 6×6×6 k-mesh, bands at 47 k-points): 21 s on 4 vCPUs (Intel Xeon).", "Together these used 14 vCPU-minutes."]}}